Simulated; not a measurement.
{"formula": "Ca2MnAs2", "space_group": "Cmc2_1", "property": "band gap", "method": {"name": "HSE06, without phonons or spin–orbit coupling", "program": "dft", "known_error": "We have no test on such magnets, and in our tests on 44 magnetic insulators of 3d metals HSE06 missed the measured gap by 0.7 eV on average."}, "notes": ["Whether the gap is direct is judged in the zone of the magnetic cell, which is twice as large as the crystal's primitive cell and folds its bands.", "The remaining notes are on the crystal's structure and ground state.", "r²SCAN can choose the wrong magnetic order, or give one to a crystal that really has none."], "values": {"band_gap_eV": 1.76, "gap_type": "indirect", "least_direct_gap_eV": 2.04}, "structure": {"cell": {"a": 4.225, "b": 15.911, "c": 7.267}, "sites": [["Ca", "4a", 0, 0.0343, 0], ["Ca", "4a", 0, 0.2038, 0.3388], ["Mn", "4a", 0, 0.4058, 0.1506], ["As", "4a", 0, 0.1717, 0.7393], ["As", "4a", 0, 0.4387, 0.7953]], "relaxed_in": "r²SCAN", "starting_structure": "a calculated one from the Alexandria database"}, "ground_state": {"method": "r²SCAN", "program": "dft", "energy_above_hull_meV_per_atom": 0, "band_gap_eV": 1.32, "magnetic_order": "antiferromagnetic"}, "run_times": {"this_property": ["HSE06 single point with band energies (20 atoms, 18 k-points, bands at 8 k-points, spin-polarised): 3.3 min on 16 vCPUs (AMD EPYC).", "HSE06 single point (20 atoms, 18 k-points, spin-polarised): 6.9 min on 16 vCPUs (AMD EPYC).", "Together these used 2.7 vCPU-hours."]}}